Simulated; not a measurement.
{"formula": "Ti2SiAsTe2", "space_group": "P-4m2", "property": "one free layer's structure and bands, and the energy to peel it off the crystal", "method": {"name": "r²SCAN+rVV10", "program": "dft", "known_error": "In our tests its exfoliation energies lay within the wide scatter of measurements for three crystals and 35% under the one measurement for a fourth, and of gapless layers only graphene has been compared, whose work function it put 0.3 eV too low."}, "notes": ["The layer's values leave out spin–orbit coupling.", "The shortest contact between the crystal's layers is Te–Te.", "The layer was relaxed with about 14 Å of vacuum between its images, keeping its symmetry, and wasn't tested for distortions or unstable vibrations. Its cell is converged to about 0.3% by its stress, with any steps made between relaxations in fixed cells.", "The space group and the ground state are the bulk crystal's, as are the sizes of the errors in the later notes, though their warnings about the method hold for the layer too."], "values": {"exfoliation_energy_meV_per_Å2": 26.4, "exfoliation_energy_meV_per_atom": 57, "layer_band_gap_eV": 0.0, "layer_states_at_fermi_level_per_eV_per_atom": 0.33, "layer_work_function_eV": 4.81, "layer_magnetic_order": "none", "layer_thickness_between_outermost_nuclei_Å": 6.59, "layer_strain_when_freed_percent": -0.2, "layer_spacing_in_the_crystal_Å": 9.75, "shortest_contact_between_layers_Å": 4.09}, "structure": {"free_layer": {"layer_group_in_its_standard_setting": "p-4m2", "cell": {"a": 3.59, "b": 3.59, "gamma": 90.0}, "columns": ["element", "x", "y", "height_Å"], "atoms": [["Ti", 0.5, 0.0, -1.956], ["Ti", 0.0, 0.5, 1.956], ["Si", 0.0, 0.0, 0.0], ["As", 0.5, 0.5, 0.0], ["Te", 0.0, 0.5, -3.293], ["Te", 0.5, 0.0, 3.293]], "relaxed_in": "r²SCAN+rVV10"}, "bulk_crystal": {"cell": {"a": 3.596, "c": 9.75}, "sites": [["Ti", "2g", 0, 0.5, 0.2002], ["Si", "1a", 0, 0, 0], ["As", "1b", 0.5, 0.5, 0], ["Te", "2g", 0, 0.5, 0.6642]], "relaxed_in": "r²SCAN+rVV10", "starting_structure": "a calculated one, made by putting other elements into a structure from the Materials Project or the Crystallography Open Database and relaxing it with the learned potential PET-OMat"}}, "ground_state": {"method": "r²SCAN+rVV10", "program": "dft", "energy_above_hull_meV_per_atom": 55, "magnetic_order": "none"}, "run_times": {"this_property": ["r²SCAN+rVV10 single point, 2 runs (6 atoms, 1,792 k-points): 9 to 24 s each on 16 vCPUs (AMD EPYC).", "r²SCAN+rVV10 single point, 4 runs (6 atoms, 256 k-points, cell with vacuum): from 20 s to 34 s (spin-polarised) on 4 vCPUs (AMD EPYC), summing to 1.7 min.", "r²SCAN+rVV10 relaxation in a fixed cell, 3 runs (6 atoms, 256 k-points, cell with vacuum): from 9 s (3 steps) to 13 s (5 steps) on 16 vCPUs (AMD EPYC), summing to 32 s.", "r²SCAN+rVV10 single point with band energies (6 atoms, 256 k-points, bands at 100 k-points, cell with vacuum): 10 s on 16 vCPUs (AMD EPYC).", "Together these used 27 vCPU-minutes."]}}